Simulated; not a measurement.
{"formula": "La6NiRu2", "space_group": "C2/m", "property": "electric field gradients and quadrupole couplings", "method": {"name": "r²SCAN", "program": "our DFT code", "known_error": "In our tests on 74 crystals, none a known magnet or with a U, 83 quadrupole couplings lay typically 10% from the measured ones, but small ones can be far off, and in four salts with nearly degenerate d orbitals Fe's Mössbauer splittings were mostly 1.6 to 3 times too large."}, "notes": ["The gradients are for atoms at rest. Vzz is the tensor's principal value of largest size. A coupling is the size of eQVzz/h, for the isotope's tabulated quadrupole moment Q (Stone, IAEA, INDC(NDS)-0833, 2021). A site's number counts its element's sites in the structure's order.", "The gradient at Ni is less sure than the known error says. In our repeats of gradients over 0.3 × 10²¹ V/m² that passed our other checks, our DFT code's and VASP's sizes differed by over a quarter at 17 of 48 sites of Ni and 12 of 44 of Ir, against 4% of all others.", "The gradients are those of the magnetic state, whose order, uneven filling of the orbitals or slight distortion can give a site a gradient or an asymmetry that the structure's symmetry forbids. Where it makes a site's atoms differ, the largest is given. An NQR line leaves out the hyperfine field of that order, which would split it."], "caution": "Some of these results are doubtful; see the notes after them.", "structure": {"cell": {"a": 17.151, "b": 4.232, "c": 7.837, "beta": 96.92}, "sites": [["La", "4i", 0.1655, 0, 0.0885], ["La", "4i", 0.1671, 0, 0.5755], ["La", "4i", 0.494, 0, 0.7528], ["Ni", "2a", 0, 0, 0], ["Ru", "4i", 0.3395, 0, 0.6732]], "relaxed_in": "r²SCAN", "starting_structure": "a calculated one from the Alexandria database"}, "values": {"sites": {"La1": {"Vzz_1e21_V_per_m2": 5.93, "asymmetry": 0.29, "Vzz_axis": "at 55° to its shortest bond (to Ru)", "isotope": "139La", "quadrupole_coupling_size_MHz": 29.5, "highest_NQR_line_MHz": 6.28}, "La2": {"Vzz_1e21_V_per_m2": 7.05, "asymmetry": 0.49, "Vzz_axis": "at 55° to its shortest bond (to Ru)", "isotope": "139La", "quadrupole_coupling_size_MHz": 35.1, "highest_NQR_line_MHz": 7.34}, "La3": {"Vzz_1e21_V_per_m2": 9.67, "asymmetry": 0.45, "Vzz_axis": "at 21° to its shortest bond (to Ru)", "isotope": "139La", "quadrupole_coupling_size_MHz": 48.2, "highest_NQR_line_MHz": 10.1}, "Ni": {"Vzz_1e21_V_per_m2": -2.01, "asymmetry": 0.52, "isotope": "61Ni", "quadrupole_coupling_size_MHz": 7.87, "highest_NQR_line_MHz": 4.11}, "Ru": {"Vzz_1e21_V_per_m2": -4.44, "asymmetry": 0.48, "isotope": "101Ru", "quadrupole_coupling_size_MHz": 49.4, "highest_NQR_line_MHz": 14.2}}}, "ground_state": {"method": "r²SCAN", "program": "our DFT code", "energy_above_hull_meV_per_atom": 41, "magnetic_order": "ferromagnetic", "kind_of_order_is_decided_in_this_method": false}, "notes_on_the_results": {"notes": ["At Ni and Ru, a coarser mesh of k-points may change the gradient by up to a quarter, or by 0.04 × 10²¹ V/m² where it is small.", "The remaining notes are on the crystal's structure and ground state.", "The magnetic order is undecided, since the lowest states are too close to rank with confidence. DFT often gives a metal weak moments that the real one lacks, so this one's may not be real."]}, "run_times": {"this_property": ["Our DFT code, r²SCAN single point with electric field gradients, 2 runs (9 atoms, spin-polarised): 2.5 min (756 k-points) and 4.0 min (1,440 k-points) on 16 vCPUs (AMD EPYC)."]}}